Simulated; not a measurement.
{"formula": "PdPtGe2", "space_group": "Pmn2_1", "property": "electric field gradients and quadrupole couplings", "method": {"name": "r²SCAN", "program": "our DFT code", "known_error": "These runs use's own PAW data, which differ from the ground state's."}, "notes": ["The gradients are for atoms at rest. Vzz is the tensor's principal value of largest size. A coupling is the size of eQVzz/h, for the isotope's tabulated quadrupole moment Q (Stone, IAEA, INDC(NDS)-0833, 2021). A site's number counts its element's sites in the structure's order.", "Spin–orbit coupling is left out, which can move the gradients at and beside Pt. In our tests it moved some heavy elements' by next to nothing, and Bi's in Bi₂Se₃ by over half.", "We haven't compared a gradient at Pt with measurement, so the known error doesn't cover it."], "caution": "Some of these results are doubtful; see the notes after them.", "structure": {"cell": {"a": 3.649, "b": 5.764, "c": 6.196}, "sites": [["Pd", "2a", 0, 0.2481, 0], ["Pt", "2a", 0, 0.7503, 0.1137], ["Ge", "2a", 0, 0.0652, 0.3898], ["Ge", "2a", 0, 0.5587, 0.7231]], "relaxed_in": "r²SCAN", "starting_structure": "a calculated one from the Open Quantum Materials Database"}, "values": {"sites": {"Pd": {"Vzz_1e21_V_per_m2": 2.34, "asymmetry": 0.74, "isotope": "105Pd", "quadrupole_coupling_size_MHz": 37.4, "highest_NQR_line_MHz": 10.3}, "Pt": {"Vzz_1e21_V_per_m2": 7.53, "asymmetry": 0.18, "Vzz_axis": "along a"}, "Ge1": {"Vzz_1e21_V_per_m2": -7.78, "asymmetry": 0.85, "isotope": "73Ge", "quadrupole_coupling_size_MHz": 36.9, "highest_NQR_line_MHz": 5.77}, "Ge2": {"Vzz_1e21_V_per_m2": -6.25, "asymmetry": 0.73, "isotope": "73Ge", "quadrupole_coupling_size_MHz": 29.6, "highest_NQR_line_MHz": 4.72}}}, "ground_state": {"method": "r²SCAN", "program": "our DFT code", "energy_above_hull_meV_per_atom": 0, "magnetic_order": "none"}, "notes_on_the_results": {"notes": ["By Löwdin's projections in our DFT code, Pt's d orbitals hold 8.96 electrons, and dxy + dx²−y² − (dxz + dyz)/2 − dz² is −0.02, with z along the axis of Vzz. These counts move charge from anions to cations, so they compare only between sites with like neighbours, and to about 0.03 electron. A positive imbalance makes Vzz more positive, but uneven p orbitals, which aren't counted, often outweigh it.", "The gradient at Pd and Pt is what is left of large parts that cancel. In our repeats of gradients over 0.3 × 10²¹ V/m² that passed our other checks, our DFT code's and VASP's sizes differed by over a quarter at 3 of 36 sites of Pd.", "At Pd, Ge1 and Ge2, a coarser mesh of k-points may change the gradient by up to a quarter, or by 0.04 × 10²¹ V/m² where it is small.", "Where the asymmetry is near 1, Vzz's sign and axis say little."]}, "run_times": {"this_property": ["Our DFT code, r²SCAN single point with electric field gradients (8 atoms, 2,880 k-points): 4.7 min on 4 vCPUs (Intel Xeon).", "Our DFT code, r²SCAN single point with electric field gradients on a coarser k-mesh as a check (8 atoms, 1,456 k-points): 2.0 min on 4 vCPUs (Intel Xeon).", "Our DFT code, r²SCAN single point (8 atoms, 672 k-points): 59 s on 4 vCPUs (AMD EPYC).", "Together these used 31 vCPU-minutes."]}}